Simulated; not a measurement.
{"formula": "CsAg4Cl7", "space_group": "Immm", "property": "phonon spectrum", "method": {"name": "harmonic phonons by finite displacements in r²SCAN+rVV10", "program": "The DFT code for the forces and phonopy 4.13 for the interpolation, with our own scripts for the force constants and sums", "known_error": "In our tests on crystals that r²SCAN makes magnetic metals, the highest optical frequency at Γ, without any longitudinal shift, was typically 4% from the measured one and at worst 19% (12 crystals), but it gave a stable ferromagnet (hcp Co) a large imaginary mode in two programs."}, "notes": ["The force constants are from frozen waves at 5 distinct wavevectors, on a superlattice that is at least 10 Å across. The softest waves were calculated again with more k-points.", "The electrons are smeared by 0.15 eV, which weakens any anomaly that comes from the Fermi surface.", "The sums over the modes are given whether or not the crystal survives to each temperature, and leave out anharmonicity, thermal expansion, the electrons' part and the spins' part.", "The k-points can move a metal's low modes far: in our tests a denser mesh raised one by half in one metal, and made a large imaginary one real in another.", "The spectrum is that of this magnetic state, and weak moments that the real metal lacks could hide an instability.", "An instability that the Fermi surface causes between the calculated wavevectors could be missed, as could a weak one to a uniform strain.", "The Debye temperature is that of a Debye spectrum with the same mean frequency, and can lie far from the usual one, which rests on the sound waves.", "The dispersion's lines are in the reciprocal axes of the conventional cell, and run from Γ up to the wave that doubles the primitive cell. A point with * is interpolated, which is least sure for the lowest branches, and can make a real mode imaginary.", "Wavevectors q are in the reciprocal axes of the conventional cell.", "The remaining notes are on the crystal's structure and ground state.", "Without a U, r²SCAN+rVV10 can turn an insulating oxide or halide with moments into a metal.", "r²SCAN+rVV10 can give a metal moments that are too large, or that the real one lacks, and can choose the wrong order."], "caution": "Some of these results are doubtful; see the notes after them.", "values": {"has_imaginary_modes": false, "highest_frequency_cm-1": 295, "optical_frequencies_at_gamma_cm-1": [34, 39, 42, 43, 48, 54, 54, 54, 56, 60, 85, 89, 94, 100, 100, 103, 108, 112, 125, 153, 156, 157, 159, 178, 201, 202, 206, 210, 213, 213, 227, 240, 293], "frequencies_at_zone_boundary_cm-1": {"q = (0, 0, 1)": [21, 23, 25, 25, 40, 45, 46, 49, 51, 53, 54, 56, 61, 65, 91, 96, 98, 100, 109, 109, 111, 130, 136, 155, 158, 161, 177, 198, 202, 204, 208, 216, 222, 225, 240, 293], "q = (0, 1/2, 1/2)": [30, 33, 38, 40, 45, 47, 52, 58, 60, 68, 78, 79, 84, 87, 88, 96, 98, 99, 103, 106, 106, 107, 118, 126, 133, 178, 181, 181, 202, 209, 212, 213, 215, 231, 232, 295], "q = (1/2, 0, 1/2)": [35, 37, 41, 42, 45, 48, 51, 55, 64, 65, 81, 91, 93, 96, 96, 97, 100, 104, 106, 107, 112, 125, 128, 136, 139, 151, 154, 177, 177, 186, 187, 191, 201, 210, 213, 295], "q = (1/2, 1/2, 0)": [42, 42, 44, 46, 53, 54, 57, 62, 71, 75, 78, 78, 81, 82, 82, 89, 98, 103, 105, 110, 111, 115, 124, 128, 130, 130, 136, 143, 165, 200, 201, 206, 209, 210, 210, 295]}, "dispersion_cm-1": {"(ζ, 0, 0)": {"ζ = 0": [0, 0, 0, 34, 39, 42, 43, 48, 54, 54, 55, 56, 60, 85, 89, 94, 99, 100, 103, 108, 112, 125, 153, 156, 157, 159, 178, 201, 202, 206, 210, 213, 213, 227, 240, 293], "ζ = 1/2*": [35, 38, 40, 43, 44, 48, 51, 55, 61, 70, 80, 91, 94, 95, 95, 97, 101, 104, 105, 108, 113, 123, 132, 134, 139, 151, 154, 176, 178, 186, 187, 191, 201, 209, 214, 295], "ζ = 1": [21, 23, 25, 25, 40, 45, 46, 49, 51, 53, 54, 56, 61, 65, 91, 96, 98, 100, 109, 109, 111, 130, 136, 155, 158, 161, 177, 198, 202, 204, 208, 216, 222, 225, 240, 293]}, "(0, ζ, 0)": {"ζ = 0": [0, 0, 0, 34, 39, 42, 43, 48, 54, 54, 55, 56, 60, 85, 89, 94, 99, 100, 103, 108, 112, 125, 153, 156, 157, 159, 178, 201, 202, 206, 210, 213, 213, 227, 240, 293], "ζ = 1/2*": [29, 35, 36, 42, 44, 46, 52, 55, 60, 75, 78, 79, 80, 86, 87, 97, 98, 99, 103, 105, 106, 107, 119, 124, 135, 177, 181, 182, 203, 209, 212, 212, 216, 231, 232, 295], "ζ = 1": [21, 23, 25, 25, 40, 45, 46, 49, 51, 53, 54, 56, 61, 65, 91, 96, 98, 100, 109, 109, 111, 130, 136, 155, 158, 161, 177, 198, 202, 204, 208, 216, 222, 225, 240, 293]}, "(0, 0, ζ)": {"ζ = 0": [0, 0, 0, 34, 39, 42, 43, 48, 54, 54, 55, 56, 60, 85, 89, 94, 99, 100, 103, 108, 112, 125, 153, 156, 157, 159, 178, 201, 202, 206, 210, 213, 213, 227, 240, 293], "ζ = 1/2*": [11, 13, 28, 31, 35, 41, 44, 47, 51, 54, 56, 59, 60, 76, 90, 95, 99, 100, 106, 108, 112, 127, 144, 155, 158, 160, 177, 199, 202, 205, 209, 214, 219, 226, 240, 293], "ζ = 1": [21, 23, 25, 25, 40, 45, 46, 49, 51, 53, 54, 56, 61, 65, 91, 96, 98, 100, 109, 109, 111, 130, 136, 155, 158, 161, 177, 198, 202, 204, 208, 216, 222, 225, 240, 293]}}, "density_of_states": {"bin_width_cm-1": 20, "percent_of_modes": [1, 6, 17, 11, 15, 11, 8, 5, 5, 5, 13, 2, 0, 0, 3]}, "mean_frequency_cm-1": 118, "mean_frequency_by_element_cm-1": {"Cs": 48, "Ag": 94, "Cl": 142}, "debye_temperature_of_the_mean_frequency_K": 227, "widest_gap_cm-1": 53, "branch_groups": [{"branches": 35, "range_cm-1": [0, 240], "kinetic_energy_percent": {"Cl": 58, "Ag": 34}}, {"branches": 1, "range_cm-1": [293, 295], "kinetic_energy_percent": {"Cl": 82, "Ag": 18}}], "zero_point_energy_meV_per_atom": 22.0, "vibrational_free_energy_meV_per_atom": {"50 K": 20, "100 K": 13, "200 K": -15, "298 K": -55, "600 K": -221, "1000 K": -502}, "vibrational_entropy_J_per_K_mol_atoms": {"50 K": 8.3, "100 K": 19.3, "200 K": 34.2, "298 K": 43.6, "600 K": 60.8, "1000 K": 73.4}, "isochoric_heat_capacity_J_per_K_mol_atoms": {"50 K": 12.1, "100 K": 19.2, "200 K": 23.1, "298 K": 24.1, "600 K": 24.7, "1000 K": 24.9}, "isochoric_specific_heat_at_298_K_J_per_g_K": 0.356, "mean_on_site_force_constant_N_per_m": {"Cs": 19, "Ag": 78, "Cl": 50}, "rms_displacement_along_one_axis_at_298_K_Å": {"Cs": 0.177, "Ag": 0.144, "Cl": 0.162}, "rms_displacement_along_one_axis_at_0_K_Å": {"Cs": 0.054, "Ag": 0.048, "Cl": 0.066}, "rms_displacement_by_axis_at_298_K_Å": {"Cs": {"a": 0.167, "b": 0.189, "c": 0.172}, "Ag": {"a": 0.142, "b": 0.156, "c": 0.134}, "Cl": {"a": 0.163, "b": 0.172, "c": 0.15}}}, "structure": {"cell": {"a": 5.259, "b": 5.551, "c": 20.118}, "sites": [["Cs", "2a", 0, 0, 0], ["Ag", "4i", 0, 0, 0.3785], ["Ag", "4j", 0.5, 0, 0.2482], ["Cl", "2c", 0.5, 0.5, 0], ["Cl", "4i", 0, 0, 0.2517], ["Cl", "4j", 0.5, 0, 0.122], ["Cl", "4j", 0.5, 0, 0.3765]], "relaxed_in": "r²SCAN+rVV10", "starting_structure": "a calculated one from the Alexandria database"}, "ground_state": {"method": "r²SCAN+rVV10", "program": "dft", "energy_above_hull_meV_per_atom": 16, "magnetic_order": "ferromagnetic", "kind_of_order_is_decided_in_this_method": false}, "notes_on_the_results": {"notes": ["The zone's boundary is listed only where a wave doubles the cell. The softest mode there has 75% of its kinetic energy on Ag and 25% on Cl, and moves the atoms mostly along b. Ag moves furthest.", "It's calculated as a metal, without LO–TO splitting, so if the real crystal has a gap, the top of each band of modes may be too low.", "The forces are those of its calculated ferromagnetic order at 0 K.", "The remaining notes are on the crystal's structure and ground state.", "The crystal's relaxation began in space group Imm2 with 12 atoms in the primitive cell, and ended within 0.03 Å of the higher symmetry of space group Immm.", "The magnetic order is undecided, since the lowest states are too close to rank with confidence."]}, "run_times": {"this_property": ["r²SCAN+rVV10 single point, 77 runs (spin-polarised): from 25 s (12 atoms, 256 k-points) to 13 min (24 atoms, 256 k-points) on 16 vCPUs, summing to 5.0 h.", "phonopy, phonon spectrum and thermal properties from given force constants (12 atoms): 2 s on 4 vCPUs (Intel Xeon).", "phonopy, phonon density of states from given force constants (12 atoms): 1 s on 4 vCPUs (Intel Xeon).", "phonopy, phonon dispersion from given force constants (12 atoms): 1 s on 4 vCPUs (Intel Xeon).", "Together these used 80 vCPU-hours."]}}